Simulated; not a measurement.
{"formula": "NiHfF6", "space_group": "Fm-3m", "property": "magnetic ordering temperature, exchange couplings and magnons", "method": {"name": "r²SCAN+U (U = 2.4 eV on Ni) fit to collinear orders' energies, with a classical Monte Carlo", "program": "The DFT code and UppASD 6.0.2", "known_error": "On oxides and fluorides with a U it was mostly too low, and came within a quarter of the measured ordering temperature for 7 of 9 in our first test but only 1 of 11 in a second, where it gave 0.1 to 2 times the measured one, and it was far too high for a ferromagnetic iodide."}, "notes": ["The couplings are from the energies of collinear orders, with the relaxed crystal held. 10 runs were made, in cells of up to 32 atoms. The k-meshes have 16 to 36 points.", "The magnons are from linear spin-wave theory without anisotropy.", "The Curie–Weiss temperature is much rougher than an ordering temperature, and can have the wrong sign where couplings compete.", "A coupling's neighbours are the number of such pairs that an atom of its first site has, on average.", "With the same couplings, quantum spins S would have mean-field and Curie–Weiss temperatures (S + 1)/S times as large as these classical ones.", "With a U the couplings and magnons may still be too strong. Classical spins order too low, which can hide that in the temperature.", "The values leave out spin–orbit coupling.", "The remaining notes are on the crystal's structure and ground state.", "In our tests on five chlorides and bromides, the gap in r²SCAN with a U was up to 1.5 eV too narrow. We have tested no fluoride, whose gap may be several eV too narrow.", "r²SCAN+U can choose the wrong magnetic order, or give one to a crystal that really has none."], "structure": {"cell": {"a": 7.986}, "sites": [["Ni", "4a", 0, 0, 0], ["Hf", "4b", 0.5, 0.5, 0.5], ["F", "24e", 0.2498, 0, 0]], "relaxed_in": "r²SCAN+U (U = 2.4 eV on Ni)", "starting_structure": "a calculated one from the Open Quantum Materials Database"}, "values": {"neel_temperature_K": 5.3, "mean_field_temperature_K": 7.3, "curie_weiss_temperature_K": -7.4, "model_keeps_the_order": true, "magnon_bandwidth_meV": 1.9, "fastest_magnon_speed_km_per_s": 1.3, "mean_spins_with_what_they_induce_μB": {"Ni": 2.0}, "chief_couplings": [{"pair": "Ni–Ni", "distance_Å": 5.65, "neighbours": 12, "spins": "half opposed", "J_meV": 0.0}, {"pair": "Ni–Ni", "distance_Å": 7.99, "neighbours": 6, "spins": "opposed", "J_meV": -0.31}]}, "ground_state": {"method": "r²SCAN+U", "program": "dft", "energy_above_hull_meV_per_atom": 19, "magnetic_order": "antiferromagnetic"}, "notes_on_the_results": {"notes": ["They are fitted to E = −Σ J e·e over pairs of unit vectors, so a positive J favours parallel spins. There are 2 couplings, out to 8.0 Å, which take in those of longer bonds. The fit misses the energies by 0.00 meV per spin, where those energies span 1.9 meV per spin.", "All of one atom's couplings add up to: Ni +1.88 meV. In such a sum each counts as positive where it favours this order. In the model, parallel spins lie 1.9 meV per spin above this order, with the structure held.", "In the model this order is stable against every small turn, so no spiral, canting or other order lies lower."]}, "run_times": {"this_property": ["r²SCAN+U single point, 8 runs (spin-polarised): from 11 s (16 atoms, 32 k-points) to 51 s (32 atoms, 16 k-points) on 4 vCPUs (AMD EPYC), summing to 3.2 min.", "r²SCAN+U single point, 2 runs (32 atoms, 16 k-points, spin-polarised): 10 to 14 s each on 16 vCPUs (AMD EPYC).", "UppASD, classical Heisenberg Monte Carlo temperature scan with the model's ground state and spin waves (2 spins and 18 couplings per cell, supercells of some thousands of spins): 24 s on 16 vCPUs (AMD EPYC).", "Together these used 25 vCPU-minutes."]}}